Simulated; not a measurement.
{"material": "bilayer TaTcTe₄", "family": "van der Waals bilayers", "design": {"layer": "TaTcTe4"}, "joint": "bilayer TaTcTe₄", "method": "Two layers in vacuum, at 0 K, with their atoms and lattice relaxed in r²SCAN+rVV10 (PAW, 500 eV, and 700 eV for the lattice). They are also pressed up to 1.2 Å closer and relaxed again, and the lower minimum is kept. Stiffnesses are those between the layers' centres of mass, with each plane of atoms free to move as a whole, and that for shear is the mean of two directions. The parted layers keep the joint's lattice. Where a crystal has two unlike gaps that alternate, only one is calculated. Band gaps are found on a k-mesh, where any spin–orbit shift is r²SCAN's, and any shift to HSE06 is interpolated from a mesh that may be coarser. Energies and forces have no spin–orbit coupling or dipole correction. No other stacking, magnetic order or charge-density wave is sought.", "check_against_measurements": {"summary": "Against the shear modes of few-layer graphene, hBN and 18 stacks of chalcogenides, measured by Raman scattering or pump and probe, the mean shear stiffness was 38% off in a change between two of them, and it met the check's bar only without Bi₂Te₃ (Zhao et al., 2014), which had been set aside beforehand. It was too low in every case, and by 26 to 62% in the tellurides, among them MnBi₂Te₄ (Bartram et al., 2022), the only magnet or ternary, and one crystal's softer direction was threefold off (Froehlicher et al., 2017). Against breathing modes the normal stiffness was too low in 17 of 20 crystals, and most of its error is from Bi₂Te₃ and MnBi₂Te₄, whose measurements others contradict. The gap was 0.15 Å wider on average than 26 bulk crystals' (Crystallography Open Database), or 0.08 Å without the four whose outermost atoms are pnictogens. The work of separation missed its bar, and at 0.19 J/m² off in a change did no better than predicting none.", "properties": {"shear stiffness": {"bar": "met", "least_change_taken_as_resolved": "40%"}, "normal stiffness": {"bar": "missed, with an error in a change of 76% on all 20 crystals, against a bar of 28%, and 104% for predicting no change", "least_change_taken_as_resolved": "80%"}, "gap between the layers": {"bar": "missed, with an error in a change of 0.33 Å, against a bar of 0.15, and 0.64 for predicting no change", "least_change_taken_as_resolved": "0.35 Å"}}, "failed": {"work of separation": "an error in a change of 0.19 J/m², against a bar of 0.10 and 0.19 for predicting no change"}}, "start": "The layers began as they lie in a library's structure of the crystal, which a learned potential had relaxed. The library doesn't list that structure as measured. Their gap began at 2.93 Å. Once relaxed, they were pressed 1.2 Å closer and relaxed again, which led to the same energy, within 0.002 J/m².", "spins": "The calculation has no spin polarisation.", "k_mesh": [15, 5], "values": {"normal_stiffness_GPa_per_nm": 39.8, "breathing_mode_per_cm": 19.5, "breathing_mode_share_of_rigid_motion": 0.99, "shear_stiffness_GPa_per_nm": 19.8, "shear_modes_per_cm": [6.2, 18.5], "gap_between_outermost_nuclei_angstrom": 2.832, "nearest_atoms": "Te–Te", "nearest_distance_angstrom": 3.87, "work_of_separation_J_per_m2": 0.353, "rigid_pull_angstrom_and_J_per_m2": [[-0.3555, 0.0424], [-0.1755, 0.0087], [0.0045, 0.0], [0.1845, 0.0071], [0.3645, 0.0246], [0.5445, 0.0481], [0.7245, 0.0746], [0.9045, 0.1018], [1.0845, 0.1282]], "one_layer_as_it_lies_in_the_joint": {"method": "HSE06 plus r²SCAN's spin–orbit shift", "band_gap_eV": 0}, "bilayer": {"method": "HSE06 plus r²SCAN's spin–orbit shift", "band_gap_eV": 0}}, "structure_before_relaxing": {"lattice_angstrom": [[3.551, 0.0, 0.0], [0.0, 12.9146, 0.0], [0.0, 0.0, 25.92]], "symbols": ["Ta", "Te", "Tc", "Te", "Te", "Te", "Ta", "Te", "Te", "Te", "Tc", "Te", "Ta", "Te", "Tc", "Te", "Te", "Te", "Te", "Te", "Ta", "Tc", "Te", "Te"], "positions_angstrom": [[1.776, 0.597, 9.499], [0.0, 11.883, 7.95], [0.0, 2.961, 9.346], [0.0, 1.274, 11.494], [1.776, 10.92, 10.906], [1.776, 2.337, 7.394], [0.0, 9.302, 9.331], [1.776, 4.475, 10.838], [0.0, 5.409, 8.035], [1.776, 8.571, 7.349], [1.776, 6.919, 9.52], [0.0, 7.607, 11.457], [0.0, 12.317, 16.576], [0.0, 10.578, 14.471], [1.776, 9.954, 16.422], [1.776, 11.641, 18.571], [0.0, 1.995, 17.983], [1.776, 1.032, 15.027], [0.0, 8.44, 17.915], [1.776, 7.505, 15.112], [1.776, 3.613, 16.408], [0.0, 5.996, 16.597], [1.776, 5.308, 18.534], [0.0, 4.344, 14.426]], "layer": [0, 0, 0, 0, 0, 0, 0, 0, 0, 0, 0, 0, 1, 1, 1, 1, 1, 1, 1, 1, 1, 1, 1, 1]}, "structure": {"lattice_angstrom": [[3.5404, 0.0, 0.0], [0.0, 12.6575, 0.0], [0.0, 0.0, 25.92]], "symbols": ["Ta", "Te", "Tc", "Te", "Te", "Te", "Ta", "Te", "Te", "Te", "Tc", "Te", "Ta", "Te", "Tc", "Te", "Te", "Te", "Te", "Te", "Ta", "Tc", "Te", "Te"], "positions_angstrom": [[1.77, 0.579, 9.553], [0.0, 11.685, 7.963], [0.0, 2.892, 9.357], [0.0, 1.247, 11.529], [1.77, 10.667, 10.953], [1.77, 2.275, 7.427], [0.0, 9.108, 9.397], [1.77, 4.379, 10.863], [0.0, 5.299, 8.013], [1.77, 8.463, 7.414], [1.77, 6.789, 9.553], [0.0, 7.378, 11.493], [0.0, 12.08, 16.523], [0.0, 10.368, 14.403], [1.77, 9.766, 16.342], [1.77, 11.422, 18.502], [0.0, 2.008, 17.945], [1.77, 0.969, 14.964], [0.0, 8.266, 17.873], [1.77, 7.364, 15.015], [1.77, 3.546, 16.336], [0.0, 5.867, 16.521], [1.77, 5.255, 18.452], [0.0, 4.218, 14.362]], "layer": [0, 0, 0, 0, 0, 0, 0, 0, 0, 0, 0, 0, 1, 1, 1, 1, 1, 1, 1, 1, 1, 1, 1, 1]}, "run_times": ["r²SCAN+rVV10 relaxation of the lattice in the DFT code, 2 runs (24 atoms): 644 to 1,443 s each on 16 vCPUs (AMD EPYC).", "r²SCAN+rVV10 relaxation, 3 runs (12 to 24 atoms): 96 to 191 s each on 16 vCPUs (AMD EPYC, Intel Xeon).", "r²SCAN+rVV10 single points, 13 runs (24 atoms): 148 to 1,192 s each on 16 vCPUs (AMD EPYC, Intel Xeon).", "r²SCAN+rVV10 band edges, 4 runs (12 to 24 atoms): 15 to 157 s each on 16 vCPUs (AMD EPYC, Intel Xeon).", "r²SCAN spin–orbit band edges (12 atoms): 289 s on 16 vCPUs (AMD EPYC).", "HSE06 band edges, 2 runs (12 to 24 atoms): 507 to 1,548 s each on 16 vCPUs (AMD EPYC).", "r²SCAN spin–orbit band edges (24 atoms): 1,182 s on 60 vCPUs (Intel Xeon)."]}